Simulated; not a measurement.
{"material": "amorphous SiO₂/largely crystalline HfO₂ with an oxide layer of 75% W and 25% Sr", "family": "dipole layers between amorphous silica and largely crystalline hafnia", "design": {"dopant": "W", "codopant": "Sr", "share": 25}, "added_cations_1e14_per_cm2": {"Sr": 1.81, "W": 5.44}, "method": "Learned potentials made this structure. NEP89 quenched the two films, and PET-MAD relaxed them, and then, with every mass set to 25 u, melted the middle of the stack at 5000 K, held it at 3200 K for 4.5 ps, cooled it to 1400 K in 9 ps and then to 100 K, and relaxed it. r²SCAN at 500 eV (PAW, Γ point, dipole correction) then relaxed it for up to 12 steps, towards 0.12 eV/Å. Atoms tagged 0 stayed where the potentials put them, and those tagged 2 moved as one body. The undoped stacks' and crystalline oxides' values were calculated beforehand in the DFT code, with the same PAW files. A threshold shift is the vacuum step of a blank, which is the same stack with a layer of HfO₂, less this stack's.", "check_against_measurements": "This method missed its check: for six elements, differences between mean shifts were 0.32 V off, where 0.25 was allowed and predicting no change gives 0.44. That supports a large change's direction, and not its size. The other quantities are unchecked. Measured with Sr alone, in other stacks: the most negative of five caps of unknown dose (Kirsch et al., Applied Physics Letters, 2008), whose shifts were 0.25 to 0.6 V in size (Sivasubramani et al., VLSI Symposium 2007). No measured shift was compared for W.", "limits": "There is no silicon channel, gate metal or fixed charge, and the layer was put at the interface by hand. The potentials have no explicit long-range electrostatics. PET-MAD's energies favour large dipoles more than r²SCAN's do, so it probably exaggerates differences between layers. The slab's free faces can set its gap. The melt's height is fixed by an assumed volume for each oxide, which the added thickness mostly repeats.", "note": "This is one small glass. Its step scatters from glass to glass by 0.6 to 1.2 V, depending on the layer, so only the mean of many is a prediction. A state's shares are as the DFT code divides it among the atoms, and another division would give other shares.", "zero_of_the_shifts": "The blank only adds HfO₂ to HfO₂, which should shift nothing, yet its vacuum step lies 0.26 ± 0.05 V from that of the stack with no layer, for an unknown cause. So the zero of these shifts is unsure by about that much, and those from the blank were mostly more negative than the measured ones.", "threshold_shift_of_all_cells_V": {"mean": -0.501, "standard_error": 0.077, "cells": 128, "mean_from_the_stack_with_no_layer": -0.236}, "r2SCAN": {"vacuum_step_hafnia_less_silica_eV": -0.5, "slab_gap_eV": 2.405, "highest_filled_state_shares": {"O": 0.95, "Si": 0.0, "Hf": 0.05, "W": 0.0, "Sr": 0.0}, "lowest_empty_state_shares": {"O": 0.38, "Si": 0.01, "Hf": 0.0, "W": 0.6, "Sr": 0.0}, "threshold_shift_V": -0.416, "largest_force_left_eV_per_angstrom": 0.234, "dopants": {"Sr": {"effective_coordination_number": 5.08, "oxygen_bond_angstrom": 2.507, "share_of_its_oxygens_on_Si": 0.09, "share_of_its_oxygens_on_Hf": 0.55}, "W": {"effective_coordination_number": 4.47, "oxygen_bond_angstrom": 1.834, "share_of_its_oxygens_on_Si": 0.25, "share_of_its_oxygens_on_Hf": 0.43}}, "Si_O_Si_bridges": 44, "oxygens_on_one_Si": 8, "O_O_bonds": 0}, "structure_from_the_learned_potentials": {"cell_angstrom": [10.5, 10.5, 31.0], "elements": "O O O O O O O O O O Si O O Si O Si O Si Si Si O O Si O Si Si O O O O O O O O O Si Si Si Si O O O O Si Si Si Si O O O O O O Si O Si Si Si O Si Si O O O Si O O O O O O O O O Hf O O Hf O O O O Hf Hf O Hf Hf O O O O O O O Hf Hf Hf O O O Hf O O O O Hf O O O O O Hf Hf O O O O Hf O O O Hf Hf O O Hf Hf O O O Hf O Hf O O Hf Hf O Hf O Hf O O O O O O O O O O W O W O Sr O O W O W O Sr O O W O W O O O O", "tags": "1111110101100110011011001100011111101000000011001010110101000101010000002122121222221111211211111221122111122212122222112121221122222111112122111111111111111111111111111111", "positions_angstrom": [[3.551, 4.23, 12.715], [2.75, 2.701, 21.352], [9.144, 10.284, 11.098], [0.891, 0.744, 10.578], [10.032, 3.391, 10.592], [0.646, 4.336, 16.561], [4.453, 9.65, 7.074], [0.017, 7.186, 13.548], [8.537, 1.467, 6.625], [9.615, 5.726, 11.593], [4.312, 5.549, 12.256], [7.376, 3.233, 5.312], [0.946, 4.693, 7.314], [5.526, 0.659, 12.397], [5.535, 0.171, 10.865], [6.876, 3.673, 9.236], [5.668, 2.308, 6.837], [6.058, 8.43, 12.564], [0.869, 2.393, 10.577], [7.638, 4.477, 6.353], [7.672, 4.576, 10.3], [6.963, 2.107, 9.738], [7.037, 1.801, 6.098], [3.736, 7.984, 9.133], [9.263, 10.472, 15.45], [10.247, 10.289, 9.902], [4.227, 7.091, 6.726], [0.634, 2.072, 6.906], [2.06, 8.692, 7.208], [9.239, 10.373, 13.82], [5.854, 5.463, 15.335], [4.16, 5.78, 10.663], [7.568, 8.903, 12.346], [1.847, 2.587, 11.852], [0.199, 4.614, 13.856], [10.15, 5.696, 7.338], [9.724, 5.797, 13.219], [1.544, 3.213, 7.644], [5.978, 0.838, 9.485], [6.539, 0.26, 5.721], [0.088, 8.867, 9.04], [5.784, 6.479, 8.703], [7.687, 3.846, 7.851], [4.573, 2.698, 7.963], [6.606, 5.939, 13.981], [4.823, 7.048, 9.9], [0.469, 8.68, 7.458], [9.09, 5.178, 6.213], [5.545, 7.847, 11.14], [5.279, 3.87, 8.878], [6.184, 7.497, 13.861], [10.352, 9.984, 6.682], [5.18, 9.727, 13.14], [8.318, 10.312, 12.488], [9.738, 0.863, 8.813], [3.02, 2.743, 12.923], [5.798, 6.813, 7.096], [9.29, 4.853, 10.265], [4.536, 1.378, 8.919], [9.944, 0.983, 7.212], [3.575, 8.362, 7.544], [8.221, 5.718, 13.887], [6.461, 5.6, 6.267], [1.679, 8.067, 11.63], [6.073, 9.755, 6.937], [4.297, 1.662, 12.837], [9.519, 5.755, 8.831], [6.605, 8.215, 6.785], [3.15, 3.108, 7.303], [6.627, 10.364, 8.353], [1.504, 2.949, 9.231], [10.481, 7.232, 6.941], [4.652, 1.326, 23.87], [6.882, 1.085, 18.146], [1.15, 8.048, 25.26], [1.147, 9.302, 23.677], [10.041, 8.072, 21.147], [6.398, 5.463, 24.159], [2.52, 9.536, 17.0], [1.152, 6.576, 23.872], [6.398, 4.088, 25.63], [8.146, 9.304, 23.677], [9.899, 5.465, 24.16], [4.651, 2.796, 25.261], [4.649, 5.135, 20.14], [0.957, 4.083, 21.473], [7.388, 9.329, 18.086], [9.835, 5.181, 22.062], [8.149, 6.579, 23.87], [1.899, 8.822, 19.315], [4.545, 10.305, 19.945], [1.152, 4.05, 23.68], [6.299, 10.44, 22.016], [6.432, 2.669, 21.877], [3.005, 6.349, 20.343], [9.986, 1.492, 20.375], [3.827, 8.526, 18.194], [2.901, 1.648, 25.687], [2.899, 4.089, 25.638], [2.819, 7.919, 21.672], [8.187, 3.867, 21.592], [9.894, 1.65, 25.687], [2.901, 6.9, 25.688], [4.658, 7.73, 19.917], [4.334, 7.609, 16.166], [6.441, 6.305, 20.086], [2.666, 1.306, 18.645], [6.399, 9.34, 25.635], [8.15, 1.331, 23.861], [4.649, 6.578, 23.868], [10.156, 10.432, 18.672], [9.897, 0.214, 24.16], [4.693, 3.79, 21.603], [6.398, 6.897, 25.687], [9.899, 6.899, 25.686], [4.655, 9.303, 23.675], [4.646, 4.051, 23.679], [2.899, 0.214, 24.16], [3.165, 10.458, 22.003], [8.15, 2.3, 20.115], [1.148, 1.326, 23.877], [4.724, 9.01, 21.586], [4.651, 8.047, 25.259], [9.919, 2.659, 22.002], [2.9, 9.341, 25.629], [8.149, 2.798, 25.256], [6.479, 1.227, 20.421], [6.383, 5.194, 22.013], [8.149, 4.056, 23.674], [6.404, 1.647, 25.684], [8.148, 8.048, 25.261], [9.898, 4.091, 25.631], [6.402, 0.211, 24.159], [2.916, 5.139, 22.038], [4.762, 2.288, 20.095], [1.163, 9.18, 21.495], [8.323, 8.951, 21.571], [6.584, 7.851, 21.531], [1.149, 2.799, 25.264], [3.376, 4.568, 16.181], [2.9, 5.461, 24.164], [9.894, 9.341, 25.632], [7.973, 5.05, 19.966], [3.25, 6.543, 18.126], [1.926, 6.228, 14.879], [5.512, 9.36, 17.544], [3.598, 6.792, 13.029], [7.82, 10.093, 19.971], [0.229, 10.178, 16.058], [8.804, 1.537, 15.797], [9.783, 10.454, 22.002], [1.882, 7.641, 13.273], [5.754, 5.811, 17.971], [0.781, 9.373, 17.753], [0.355, 3.131, 19.734], [9.886, 5.474, 18.551], [7.116, 0.971, 12.69], [8.179, 9.58, 16.256], [1.637, 4.494, 15.166], [7.377, 3.679, 17.017], [4.554, 5.918, 16.691], [0.014, 7.834, 17.564], [4.092, 10.333, 15.358], [2.267, 9.128, 14.08], [1.242, 5.586, 20.062], [3.136, 1.168, 20.293], [7.594, 7.584, 18.912], [7.204, 2.022, 16.626], [1.313, 0.55, 20.639], [5.862, 5.283, 12.687], [5.814, 1.733, 15.58], [2.332, 2.814, 14.413]]}, "structure_after_r2SCAN": {"cell_angstrom": [10.5, 10.5, 31.0], "elements": "O O O O O O O O O O Si O O Si O Si O Si Si Si O O Si O Si Si O O O O O O O O O Si Si Si Si O O O O Si Si Si Si O O O O O O Si O Si Si Si O Si Si O O O Si O O O O O O O O O Hf O O Hf O O O O Hf Hf O Hf Hf O O O O O O O Hf Hf Hf O O O Hf O O O O Hf O O O O O Hf Hf O O O O Hf O O O Hf Hf O O Hf Hf O O O Hf O Hf O O Hf Hf O Hf O Hf O O O O O O O O O O W O W O Sr O O W O W O Sr O O W O W O O O O", "tags": "1111110101100110011011001100011111101000000011001010110101000101010000002122121222221111211211111221122111122212122222112121221122222111112122111111111111111111111111111111", "positions_angstrom": [[3.608, 4.056, 12.702], [2.657, 2.118, 21.211], [9.105, 10.208, 11.048], [0.864, 0.711, 10.573], [9.993, 3.347, 10.543], [0.572, 4.084, 16.496], [4.453, 9.65, 7.074], [-0.052, 6.994, 13.628], [8.537, 1.467, 6.625], [9.616, 5.666, 11.584], [4.281, 5.402, 12.182], [7.376, 3.233, 5.312], [0.946, 4.693, 7.314], [5.525, 0.516, 12.384], [5.568, 0.099, 10.828], [6.876, 3.673, 9.236], [5.668, 2.308, 6.837], [6.083, 8.264, 12.521], [0.835, 2.361, 10.547], [7.638, 4.477, 6.353], [7.664, 4.581, 10.289], [6.958, 2.109, 9.739], [7.037, 1.801, 6.098], [3.736, 7.984, 9.133], [9.267, 10.179, 15.375], [10.225, 10.267, 9.889], [4.227, 7.091, 6.726], [0.634, 2.072, 6.906], [2.06, 8.692, 7.208], [9.276, 10.167, 13.744], [5.772, 5.157, 15.149], [4.072, 5.7, 10.598], [7.586, 8.741, 12.293], [1.846, 2.565, 11.778], [0.124, 4.394, 13.781], [10.15, 5.696, 7.338], [9.678, 5.623, 13.211], [1.544, 3.213, 7.644], [5.978, 0.838, 9.485], [6.539, 0.26, 5.721], [0.088, 8.867, 9.04], [5.784, 6.479, 8.703], [7.687, 3.846, 7.851], [4.573, 2.698, 7.963], [6.562, 5.737, 13.87], [4.772, 6.978, 9.881], [0.469, 8.68, 7.458], [9.09, 5.178, 6.213], [5.531, 7.719, 11.113], [5.279, 3.87, 8.878], [6.184, 7.319, 13.814], [10.352, 9.984, 6.682], [5.188, 9.551, 13.052], [8.312, 10.164, 12.452], [9.738, 0.863, 8.813], [3.014, 2.584, 12.861], [5.798, 6.813, 7.096], [9.284, 4.83, 10.248], [4.536, 1.378, 8.919], [9.944, 0.983, 7.212], [3.575, 8.362, 7.544], [8.169, 5.501, 13.835], [6.461, 5.6, 6.267], [1.56, 7.54, 11.556], [6.073, 9.755, 6.937], [4.272, 1.503, 12.755], [9.519, 5.755, 8.831], [6.605, 8.215, 6.785], [3.15, 3.108, 7.303], [6.627, 10.364, 8.353], [1.504, 2.949, 9.231], [10.481, 7.232, 6.941], [4.543, 0.731, 23.68], [6.753, 0.549, 17.998], [1.041, 7.452, 25.07], [1.038, 8.706, 23.487], [9.93, 7.473, 20.899], [6.29, 4.867, 23.97], [2.496, 9.039, 16.887], [1.043, 5.98, 23.682], [6.289, 3.492, 25.44], [8.037, 8.708, 23.487], [9.79, 4.869, 23.97], [4.542, 2.2, 25.072], [4.562, 4.529, 19.917], [0.857, 3.51, 21.285], [7.439, 8.79, 17.943], [9.727, 4.62, 21.845], [8.04, 5.983, 23.68], [1.759, 8.332, 19.171], [4.341, 9.668, 19.718], [1.044, 3.454, 23.49], [6.168, 9.869, 21.811], [6.327, 2.107, 21.688], [2.929, 5.764, 20.16], [9.88, 0.93, 20.219], [3.803, 8.106, 18.143], [2.792, 1.052, 25.497], [2.79, 3.493, 25.448], [2.704, 7.339, 21.483], [8.085, 3.303, 21.401], [9.786, 1.054, 25.497], [2.792, 6.304, 25.498], [4.587, 7.135, 19.797], [4.258, 7.222, 16.008], [6.34, 5.742, 19.93], [2.445, 0.697, 18.525], [6.29, 8.744, 25.445], [8.041, 0.736, 23.671], [4.541, 5.982, 23.678], [10.039, 9.937, 18.543], [9.788, -0.382, 23.971], [4.583, 3.207, 21.408], [6.289, 6.301, 25.497], [9.79, 6.304, 25.496], [4.547, 8.707, 23.485], [4.538, 3.455, 23.489], [2.79, -0.382, 23.97], [3.085, 9.882, 21.821], [8.053, 1.746, 19.939], [1.04, 0.73, 23.687], [4.633, 8.424, 21.428], [4.542, 7.452, 25.07], [9.807, 2.096, 21.842], [2.791, 8.745, 25.439], [8.04, 2.202, 25.066], [6.384, 0.685, 20.239], [6.264, 4.629, 21.814], [8.041, 3.46, 23.484], [6.295, 1.051, 25.494], [8.04, 7.452, 25.071], [9.789, 3.495, 25.441], [6.293, -0.385, 23.969], [2.835, 4.554, 21.841], [4.627, 1.664, 19.928], [1.036, 8.572, 21.316], [8.221, 8.369, 21.375], [6.489, 7.282, 21.381], [1.04, 2.203, 25.074], [3.304, 4.194, 16.054], [2.791, 4.865, 23.974], [9.786, 8.745, 25.442], [7.848, 4.478, 19.768], [3.188, 6.118, 17.968], [1.896, 5.952, 14.794], [5.555, 8.768, 17.489], [3.586, 6.608, 13.013], [7.718, 9.558, 19.81], [0.238, 9.895, 15.967], [8.758, 1.215, 15.777], [9.655, 9.846, 21.82], [1.815, 7.358, 13.235], [5.708, 5.454, 17.811], [0.744, 8.963, 17.604], [0.335, 2.508, 19.598], [9.733, 5.347, 18.548], [7.115, 0.806, 12.694], [8.176, 9.226, 16.095], [1.552, 4.217, 15.094], [6.944, 3.163, 16.847], [4.488, 5.544, 16.546], [-0.071, 7.466, 17.294], [4.117, 9.7, 15.257], [2.193, 8.936, 13.853], [1.171, 5.021, 19.878], [2.984, 0.578, 20.159], [7.644, 7.056, 18.824], [7.051, 1.499, 16.484], [1.189, -0.017, 20.576], [5.861, 5.182, 12.51], [5.762, 1.057, 15.36], [2.233, 2.58, 14.301]]}, "run_times": ["melt and quench of 2 cells with the learned potential PET-MAD, 64 runs (172 atoms): 2,326 to 5,954 s each on 4 vCPUs (AMD EPYC, Intel Xeon).", "r²SCAN relaxation, 128 runs (172 atoms): 147 to 1,812 s each on 16 vCPUs (AMD EPYC, Intel Xeon).", "HSE06 single point, 4 runs (172 atoms): 486 to 867 s each on 16 vCPUs (AMD EPYC, Intel Xeon)."]}